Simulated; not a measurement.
{"material": "AlN with B on 6.25% of the cation sites, stress-free", "wanted": "its permittivity, stiffness and piezoelectric constants", "series": ["AlN with n B on cation sites, in a cell of 48 formula units, stress-free: the number n changes"], "method": "Plane-wave PAW DFT in our DFT code, at 0 K, in a neutral periodic cell of 48 formula units, Al45B3N48, with a smooth cutoff centred at 570 eV (510 in HSE06). Structures were searched with the learned potential PET-MAD, and relaxed on the forces of r²SCAN+rVV10. The cations are in one fixed quasi-random arrangement. The cell's a and c are relaxed, and it keeps its hexagonal shape. Values in r²SCAN, PBEsol, LDA and HSE06 are each relaxed again in that functional, on its own lattice. Gaps are between the last filled and the first empty level on four k-points that include Γ, after a search for lower electronic states. Optical permittivities and Born charges are by perturbation theory, on k-points that our DFT code refines. The ions' harmonic response, the stiffness and the Berry phases are by finite differences on the k-point (¼, ¼, ¼), and in HSE06 on those four points.", "definitions": "Permittivities are relative and at fixed strain, stiffnesses are at fixed field, and piezoelectric constants are the proper ones. All are those of one domain, with no part from moving walls, hopping defects or a change of phase. Axis 3 is c, from a cation to the anion that it bonds along c, and the tensors are averaged about it. d33f = e33/C33 and e31f = e31 − e33·C13/C33 are a clamped film's, kt² = e33²/(e33² + ε₀·ε33·C33), and the sound speed is the longitudinal one at open circuit. The effective polar frequency is that at which one vibration with all the Born charges' strength would give the ions' part of the permittivity. The shifts are means along axis 3, for a field or a strain along it, and linearity is tested only there. Coordinations are Hoppe's effective ones.", "known_errors": ["Mean errors of r²SCAN+rVV10 against measurements at room temperature, with marks that were set beforehand: undoped wurtzites' stiffness, 5% on 15 values (mark 10%); undoped wurtzites' piezoelectric constants, 17% on 6 values (mark 20%); undoped wurtzites' static permittivity, 8% on 5 values (mark 15%); AlScN's stiffness, 5% on 14 values (mark 10%) and 8% on 6 changes with doping (mark 50%); AlScN's piezoelectric constants e, 10% on 11 values (mark 20%) and 22% on 2 changes with doping (mark 50%); AlScN's piezoelectric constants d, 13% on 7 values (mark 30%); d33 in wurtzite alloys other than AlScN, 57% on 4 values (mark 30%), which misses; their gain in d33, 37% on 6 changes with doping (mark 50%); AlN alloys' coupling, 36% on 7 values (mark 30%) and 65% on 2 changes with doping (mark 50%), which misses; AlN alloys' sound speed, 6% on 5 values (mark 7%) and 20% on 3 changes with doping (mark 50%); AlN alloys' static permittivity, 19% on 8 values (mark 20%); wurtzites' optical permittivity, 12% on 11 values (mark 10%) and 37% on 5 changes with doping (mark 50%), which misses.", "For AlN and its alloys alone, the sizes were off by these amounts: static permittivity −35 to +15% (9 values); constants e −13 to +24% (14 values); constants d −22 to +28% (9 values); coupling −4 to +94% (7 values); stiffness −16 to +14% (19 values); optical permittivity −6 to −3% (3 values).", "Most alloys' measured values are films' or resonators', and laboratories differ by up to about half, so that error may not all be the method's. Strained films, GaN's piezoelectric constants and hosts other than AlN, GaN and ZnO weren't checked against measurements.", "Against denser k-meshes, in three alloys, the semilocal permittivities, stiffnesses and e33 moved by 0.2% at most, and the shears' e by under 2%.", "In 8 polar cells VASP, along our DFT code's patterns of shifts, differed on average by 12.6% in the ions' part of ε33, 1.2% in e33 and 0.3% in C33.", "In 12 nitride alloys, the standard deviation between two or three quasi-random arrangements was 0 to 8% in e33, 1 to 12% in d33f and 0 to 5% in ε33."], "phases": {"wurtzite": {"static_permittivity_33": {"r²SCAN+rVV10": 9.44, "r²SCAN": 9.47, "PBEsol": 10.04, "LDA": 9.76, "HSE06": 9.38}, "static_permittivity_11": {"r²SCAN+rVV10": 8.08, "r²SCAN": 8.11, "PBEsol": 8.53, "LDA": 8.31, "HSE06": 8.0}, "optical_permittivity_33": {"r²SCAN+rVV10": 4.44, "r²SCAN": 4.42, "PBEsol": 4.83, "LDA": 4.73, "HSE06": 4.36}, "optical_permittivity_11": {"r²SCAN+rVV10": 4.25, "r²SCAN": 4.24, "PBEsol": 4.6, "LDA": 4.51, "HSE06": 4.19}, "e33_C_per_m2": {"r²SCAN+rVV10": 1.43, "r²SCAN": 1.38, "PBEsol": 1.53, "LDA": 1.59, "HSE06": 1.47}, "e31_C_per_m2": {"r²SCAN+rVV10": -0.55, "r²SCAN": -0.53, "PBEsol": -0.61, "LDA": -0.64, "HSE06": -0.57}, "e15_C_per_m2": {"r²SCAN+rVV10": -0.26, "r²SCAN": -0.24, "PBEsol": -0.3, "LDA": -0.32, "HSE06": -0.27}, "d33_pm_per_V": {"r²SCAN+rVV10": 4.7, "r²SCAN": 4.5, "PBEsol": 5.6, "LDA": 5.5, "HSE06": 4.9}, "d31_pm_per_V": {"r²SCAN+rVV10": -1.9, "r²SCAN": -1.8, "PBEsol": -2.3, "LDA": -2.3, "HSE06": -2.0}, "d15_pm_per_V": {"r²SCAN+rVV10": -2.0, "r²SCAN": -1.9, "PBEsol": -2.6, "LDA": -2.7, "HSE06": -2.2}, "d33f_pm_per_V": {"r²SCAN+rVV10": 3.61, "r²SCAN": 3.49, "PBEsol": 4.17, "LDA": 4.15, "HSE06": 3.73}, "e31f_C_per_m2": {"r²SCAN+rVV10": -0.95, "r²SCAN": -0.91, "PBEsol": -1.07, "LDA": -1.12, "HSE06": -0.99}, "thickness_coupling_kt2_percent": {"r²SCAN+rVV10": 5.8, "r²SCAN": 5.4, "PBEsol": 6.7, "LDA": 7.1, "HSE06": 6.2}, "C33_GPa": {"r²SCAN+rVV10": 396, "r²SCAN": 395, "PBEsol": 367, "LDA": 384, "HSE06": 394}, "C11_GPa": {"r²SCAN+rVV10": 420, "r²SCAN": 418, "PBEsol": 390, "LDA": 409, "HSE06": 419}, "C12_GPa": {"r²SCAN+rVV10": 143, "r²SCAN": 140, "PBEsol": 139, "LDA": 146, "HSE06": 144}, "C13_GPa": {"r²SCAN+rVV10": 111, "r²SCAN": 109, "PBEsol": 110, "LDA": 116, "HSE06": 113}, "C44_GPa": {"r²SCAN+rVV10": 126, "r²SCAN": 127, "PBEsol": 115, "LDA": 120, "HSE06": 127}, "sound_speed_along_c_km_per_s": {"r²SCAN+rVV10": 11.29, "r²SCAN": 11.27, "PBEsol": 10.96, "LDA": 11.1, "HSE06": 11.27}, "gap_eV": {"r²SCAN+rVV10": 4.93, "r²SCAN": 4.94, "PBEsol": 4.15, "LDA": 4.45, "HSE06": 5.67}, "lattice_constants_A": {"r²SCAN+rVV10": [3.071, 4.924], "r²SCAN": [3.075, 4.931], "PBEsol": [3.08, 4.933], "LDA": [3.056, 4.895], "HSE06": [3.072, 4.919]}, "what_explains_them_in_r²SCAN+rVV10": {"c_over_a": 1.603, "mean_u": 0.3813, "least_and_most_buckling_of_a_column_A": [0.53, 0.71], "volume_per_cation_site_A3": 20.12, "density_g_per_cm3": 3.3, "by_element": {"Al": {"coordination": 4.0, "bond_A": 1.884, "bader_charge_e": 2.5, "born_charge_11_33_e": [2.53, 2.69], "shift_against_N_pm_per_MV_per_cm": 0.21, "shift_against_N_pm_per_percent_of_strain": 0.94}, "B": {"coordination": 4.0, "bond_A": 1.664, "bader_charge_e": 2.19, "born_charge_11_33_e": [2.38, 2.35], "shift_against_N_pm_per_MV_per_cm": 0.21, "shift_against_N_pm_per_percent_of_strain": -0.21}, "N": {"coordination": 3.9, "bond_A": 1.86, "bader_charge_e": -2.48, "born_charge_11_33_e": [-2.52, -2.67]}}, "largest_shear_stress_that_the_held_shape_leaves_GPa": 0.2, "effective_polar_frequency_11_33_per_cm": [673, 624], "ions'_part_of_the_permittivity_33": {"linear": 5.01, "between fields of ±1 MV/cm": 5.0}, "with_the_ions_clamped": {"e33_C_per_m2": -0.45, "C33_GPa": 490}, "ions'_part_of_e33_C_per_m2": {"linear": 1.87, "between strains of ±0.5%": 1.87}}}}, "changes": {"from": "AlN, stress-free", "the wurtzite phase's static permittivity along c": {"r²SCAN+rVV10": 0.29, "r²SCAN": 0.3, "PBEsol": 0.25, "LDA": 0.23, "HSE06": 0.23, "methods_agree_on_the_sign": "yes"}, "the wurtzite phase's e33, in C/m²": {"r²SCAN+rVV10": -0.08, "r²SCAN": -0.08, "PBEsol": -0.06, "LDA": -0.05, "HSE06": -0.06, "methods_agree_on_the_sign": "yes"}, "the wurtzite phase's d33 with its plane clamped, in pm/V": {"r²SCAN+rVV10": -0.31, "r²SCAN": -0.32, "PBEsol": -0.31, "LDA": -0.28, "HSE06": -0.29, "methods_agree_on_the_sign": "yes"}, "the wurtzite phase's thickness coupling kt², in %": {"r²SCAN+rVV10": -1.0, "r²SCAN": -1.0, "PBEsol": -0.9, "LDA": -0.8, "HSE06": -0.9, "methods_agree_on_the_sign": "yes"}, "the wurtzite phase's C33, in GPa": {"r²SCAN+rVV10": 12, "r²SCAN": 11, "PBEsol": 13, "LDA": 13, "HSE06": 13, "methods_agree_on_the_sign": "yes"}}, "r²SCAN+rVV10_structure_of_the_wurtzite_phase": {"cell_A": [[9.214, 0.0, 0.0], [0.0, 10.64, 0.0], [0.0, 0.0, 9.849]], "fractional_positions": {"Al": "0.0004 0.9978 0.0000; 0.1679 0.2481 0.0006; 0.9983 0.1659 0.2498; 0.1689 0.4154 0.2503; 0.0032 0.0002 0.5004; 0.1684 0.2439 0.5002; 0.9992 0.1655 0.7512; 0.1707 0.4144 0.7504; 0.0004 0.5000 0.0005; 0.1678 0.7513 0.9998; 0.9970 0.6666 0.2505; 0.1714 0.9184 0.2550; 0.0024 0.5007 0.5006; 0.1721 0.7527 0.5006; 0.9993 0.6670 0.7504; 0.1703 0.9172 0.7436; 0.3343 0.9995 0.9983; 0.4994 0.2522 0.9934; 0.3369 0.1629 0.2533; 0.5011 0.4213 0.2488; 0.4988 0.2499 0.5044; 0.3354 0.1697 0.7448; 0.3354 0.4989 0.9937; 0.5037 0.7496 0.0041; 0.3379 0.6640 0.2497; 0.5002 0.9156 0.2545; 0.3373 0.4966 0.5049; 0.4975 0.7526 0.4940; 0.3390 0.6632 0.7507; 0.4985 0.9171 0.7437; 0.6653 0.9999 0.9995; 0.8329 0.2513 0.0011; 0.6654 0.1690 0.2499; 0.8306 0.4237 0.2511; 0.6617 0.0026 0.5007; 0.8333 0.2517 0.5002; 0.6653 0.1723 0.7509; 0.8278 0.4171 0.7501; 0.6641 0.5033 0.9985; 0.8286 0.7473 0.0044; 0.8284 0.9128 0.2510; 0.6607 0.5002 0.4982; 0.8305 0.7483 0.4943; 0.6617 0.6627 0.7488; 0.8307 0.9146 0.7493", "B": "0.3352 0.0012 0.5039; 0.5003 0.4170 0.7524; 0.6650 0.6669 0.2532", "N": "0.9991 0.9957 0.1931; 0.1689 0.2469 0.1931; 0.9988 0.1664 0.4405; 0.1699 0.4135 0.4431; 0.9989 0.9980 0.6912; 0.1654 0.2486 0.6905; 0.9993 0.1658 0.9431; 0.1664 0.4152 0.9411; 0.0017 0.4999 0.1921; 0.1681 0.7512 0.1928; 0.0031 0.6695 0.4412; 0.1859 0.9262 0.4491; 0.0006 0.4995 0.6923; 0.1700 0.7468 0.6917; 0.9989 0.6680 0.9433; 0.1683 0.9174 0.9362; 0.3362 0.9979 0.1877; 0.4998 0.2539 0.1871; 0.3360 0.1485 0.4488; 0.4980 0.4134 0.4371; 0.3355 0.0030 0.6708; 0.5002 0.2695 0.6976; 0.3337 0.1651 0.9364; 0.5015 0.4175 0.9213; 0.3341 0.4991 0.1856; 0.5181 0.7427 0.1997; 0.3335 0.6628 0.4411; 0.4819 0.9263 0.4475; 0.3518 0.4901 0.6990; 0.5008 0.7498 0.6852; 0.3357 0.6678 0.9425; 0.4993 0.9154 0.9374; 0.6649 0.0010 0.1922; 0.8319 0.2543 0.1924; 0.6655 0.1689 0.4418; 0.8322 0.4201 0.4429; 0.6653 0.0039 0.6915; 0.8340 0.2508 0.6913; 0.6671 0.1670 0.9413; 0.8316 0.4183 0.9422; 0.6647 0.5192 0.1948; 0.8143 0.7401 0.1987; 0.6635 0.6673 0.4215; 0.8315 0.9173 0.4420; 0.6475 0.4917 0.6939; 0.8292 0.7459 0.6869; 0.6655 0.6672 0.9372; 0.8323 0.9142 0.9424"}}, "run_times": ["one phase's search with PET-MAD, and its r²SCAN+rVV10 relaxations in our DFT code (96 atoms): 141 s on 4 vCPUs (AMD EPYC).", "one phase's search with PET-MAD, and its r²SCAN+rVV10 relaxations in our DFT code (96 atoms): 117 s on 8 vCPUs (AMD EPYC).", "r²SCAN+rVV10 relaxations and responses to fields and strains, for 1 phase, in our DFT code (96 atoms): 729 s on 8 vCPUs (AMD EPYC).", "the phases relaxed again in r²SCAN, in our DFT code, with steps from PET-MAD (96 atoms): 43 s on 4 vCPUs (AMD EPYC).", "r²SCAN relaxations and responses to fields and strains, for 1 phase, in our DFT code (96 atoms): 506 s on 8 vCPUs (AMD EPYC).", "the phases relaxed again in PBEsol, in our DFT code, with steps from PET-MAD (96 atoms): 30 s on 4 vCPUs (AMD EPYC).", "PBEsol relaxations and responses to fields and strains, for 1 phase, in our DFT code (96 atoms): 340 s on 8 vCPUs (AMD EPYC).", "the phases relaxed again in LDA, in our DFT code, with steps from PET-MAD (96 atoms): 33 s on 4 vCPUs (AMD EPYC).", "LDA relaxations and responses to fields and strains, for 1 phase, in our DFT code (96 atoms): 251 s on 8 vCPUs (AMD EPYC).", "HSE06 relaxations and responses to fields and strains, for 1 phase, in our DFT code (96 atoms): 106 s on one H200."]}